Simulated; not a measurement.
{"formula": "Cs2MoBr4Cl2", "space_group": "C2/m", "property": "band gap", "method": {"name": "HSE06, without phonons or spin–orbit coupling", "program": "dft", "known_error": "In our one test on a magnet of a 4d or 5d metal HSE06's gap was about 2 eV wider than the measured one, and in 44 magnetic insulators of 3d metals it missed by 0.7 eV on average."}, "notes": ["Whether the gap is direct is judged in the zone of the magnetic cell, which is twice as large as the crystal's primitive cell and folds its bands.", "An atomic sphere holds only a third to three quarters of a 4d or 5d ion's spin.", "The remaining notes are on the crystal's structure and ground state.", "r²SCAN+U+rVV10 can choose the wrong magnetic order, or give one to a crystal that really has none."], "caution": "The crystal's structure or ground state is in some doubt; see the notes after the results.", "values": {"band_gap_eV": 1.28, "gap_type": "indirect", "least_direct_gap_eV": 1.37, "sizes_of_the_largest_moments_within_atomic_spheres_μB": {"Mo": 1.4}}, "structure": {"cell": {"a": 12.675, "b": 7.463, "c": 6.116, "beta": 89.28}, "sites": [["Cs", "4i", 0.3335, 0, 0.2588], ["Mo", "2a", 0, 0, 0], ["Br", "8j", 0.0846, 0.2447, 0.2359], ["Cl", "4i", 0.1532, 0, 0.7709]], "relaxed_in": "r²SCAN+U+rVV10 (U = 2.7 eV on Mo)", "starting_structure": "a calculated one from the Alexandria database"}, "ground_state": {"method": "r²SCAN+U+rVV10", "program": "dft", "energy_above_hull_meV_per_atom": 25, "band_gap_eV": 0.86, "magnetic_order": "antiferromagnetic"}, "notes_on_the_results": {"notes": ["The remaining notes are on the crystal's structure and ground state.", "The gap in r²SCAN+U+rVV10 may be too narrow, but a U on Mo or W can also open a gap in a crystal that is really a metal."]}, "run_times": {"this_property": ["HSE06 single point with band energies, 2 runs (18 atoms, 18 k-points, bands at 7 k-points, spin-polarised): 75 s to 2.5 min each on 32 vCPUs (AMD EPYC).", "PBEsol+U single point, 2 runs (18 atoms, 4 k-points, spin-polarised): 11 to 13 s each on 4 vCPUs.", "PBEsol+U search for the lowest filling of the orbitals (18 atoms, 4 k-points, spin-polarised, light settings): 32 s on 4 vCPUs (AMD EPYC).", "Together these used 2.1 vCPU-hours."]}}